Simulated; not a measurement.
{"series": "Knocking the modifier's own atom off Mo(110), with half a layer of O in threefold hollows (2×1), along the normal (4 in the cell, or 3.6 per nm²)", "what_changes": "the modifier, and with it the site", "about": "These values are gathered from the members' own records, and the series may have further members that aren't given here. A pair of members is compared in the methods that have both. The methods disagree on it if two put it in opposite orders, each by more than any stated margin, and it's otherwise too close to tell if one is within that margin. Signs are counted likewise. A percentage is null where the mean size is within the margin. Agreement between methods doesn't show that they're right.", "quantities": [{"quantity": "the least kick that takes it off, in eV", "methods_and_checks": ["Molecular dynamics in r²SCAN in VASP, on few k-points, with each threshold found to within 3%. Where surfaces are compared, each has one site, chosen for its few bonds to the host, and beside a foreign atom if any is. It needn't be the easiest site. A group's atoms all get the same velocity, and the threshold for a recoil of just one of them could be quite different. A sample was searched again in other functionals. Three thresholds in r²SCAN were checked against electron-beam damage. A threshold's largest part is the energy to free an atom, which was checked by 24 elements' cohesive energies, without zero-point or spin–orbit terms. In r²SCAN those are a mean of 0.36 eV (6%) off, and the differences between elements 0.51 eV (25%), of which 94% have the right sign. The three thresholds meet the marks that were set beforehand, but those differences miss theirs, of 20%, so a comparison between elemental solids is rough."], "members": [{"member": "added Cl: Cl from atom 68, with 3 bonds to Mo", "r²SCAN": 4.16}, {"member": "added F: F from atom 52, with 3 bonds to Mo", "r²SCAN": 5.13}]}, {"quantity": "the frozen removal energy, in eV", "methods_and_checks": ["In VASP, on few k-points. The energy to take the kicked atoms far away with every atom frozen, theirs and the slab's, as single points on the r²SCAN structure. The slab and the free atoms are each neutral, and each the lowest that a few starting spins led to. The other methods start from r²SCAN's electronic states, and only rVV10 has long-range dispersion. Nothing relaxes, so it's more than a desorption energy. It can't be measured."], "members": [{"member": "added Cl: Cl from atom 68, with 3 bonds to Mo", "r²SCAN": 4.07, "r²SCAN+rVV10": 4.28, "PBEsol": 4.37, "RPBE": 3.48}, {"member": "added F: F from atom 52, with 3 bonds to Mo", "r²SCAN": 4.95, "r²SCAN+rVV10": 5.06, "PBEsol": 5.26, "RPBE": 4.46}], "agreement": {"margin": 0.1, "all methods": {"on_each_member's_sign": {"agree": 2, "disagree": 0}, "on_each_pair's_order": {"agree": 1, "disagree": 0}}, "r²SCAN+rVV10 against r²SCAN": {"on_each_member's_sign": {"agree": 2, "disagree": 0}, "on_each_pair's_order": {"agree": 1, "disagree": 0}, "mean_difference": 0.16, "mean_absolute_difference_as_percent_of_the_mean_size": 3.5, "mean_absolute_difference_in_changes_between_members_as_percent_of_their_mean_size": 11.4}, "PBEsol against r²SCAN": {"on_each_member's_sign": {"agree": 2, "disagree": 0}, "on_each_pair's_order": {"agree": 1, "disagree": 0}, "mean_difference": 0.305, "mean_absolute_difference_as_percent_of_the_mean_size": 6.8, "mean_absolute_difference_in_changes_between_members_as_percent_of_their_mean_size": 1.1}, "RPBE against r²SCAN": {"on_each_member's_sign": {"agree": 2, "disagree": 0}, "on_each_pair's_order": {"agree": 1, "disagree": 0}, "mean_difference": -0.54, "mean_absolute_difference_as_percent_of_the_mean_size": 12.0, "mean_absolute_difference_in_changes_between_members_as_percent_of_their_mean_size": 11.4}}}]}